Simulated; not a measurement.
{"formula": "SnF2", "space_group": "C2/c", "property": "Bader charges", "method": {"name": "r²SCAN, with Bader's analysis of the density", "program": "our DFT code", "known_error": "In our tests on over 100 crystals, our DFT code's and VASP's mean charges of an element differed by 0.01 e in the median, and by about 0.3 e at most, in perchlorates, where our DFT code's match a calculation with all the electrons."}, "notes": ["A Bader charge is not an oxidation state: in a salt it's usually smaller, and in an alloy it also counts how the atoms share the space.", "Our own script averages the atoms' charges, and gives any maximum of the density on a bond between two like atoms of a non-metal or metalloid to those atoms.", "The values leave out spin–orbit coupling.", "The remaining notes are on the crystal's structure and ground state.", "The gap of a halide in r²SCAN is typically 25 to 35% too narrow, by our tests."], "structure": {"cell": {"a": 13.313, "b": 4.889, "c": 13.771, "beta": 109.55}, "sites": [["Sn", "8f", 0.1178, 0.0292, 0.1859], ["Sn", "8f", 0.1273, 0.489, 0.9415], ["F", "8f", 0.0278, 0.3172, 0.5814], ["F", "8f", 0.1144, 0.2147, 0.8196], ["F", "8f", 0.1784, 0.1588, 0.0424], ["F", "8f", 0.2376, 0.2447, 0.6932]], "relaxed_in": "r²SCAN", "starting_structure": "a measured one from the Crystallography Open Database"}, "values": {"mean_charges_e": {"Sn": 1.6, "F": -0.8}, "mean_basin_volumes_Å3": {"Sn": 23.0, "F": 14.9}}, "ground_state": {"method": "r²SCAN", "program": "our DFT code", "energy_above_hull_meV_per_atom": 0, "magnetic_order": "none"}, "run_times": {"this_property": ["Our DFT code, r²SCAN single point with Bader charges (24 atoms, 120 k-points): 8 s on 16 vCPUs (AMD EPYC)."]}}